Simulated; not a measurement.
{"formula": "LaMgGa4", "space_group": "P6/mmm", "property": "Bader charges", "method": {"name": "r²SCAN, with Bader's analysis of the density", "program": "our DFT code", "known_error": "In our tests on over 100 crystals, our DFT code's and VASP's mean charges of an element differed by 0.01 e in the median, and by about 0.3 e at most, in perchlorates, where our DFT code's match a calculation with all the electrons."}, "notes": ["A Bader charge is not an oxidation state: in a salt it's usually smaller, and in an alloy it also counts how the atoms share the space.", "Our own script averages the atoms' charges, and gives any maximum of the density on a bond between two like atoms of a non-metal or metalloid to those atoms.", "Electrons between the atoms, as in an electride, count as an atom's unless the density has a maximum there."], "structure": {"cell": {"a": 4.514, "c": 6.942}, "sites": [["La", "1a", 0, 0, 0], ["Mg", "1b", 0, 0, 0.5], ["Ga", "4h", "1/3", "2/3", 0.2962]], "relaxed_in": "r²SCAN", "starting_structure": "a calculated one from the Open Quantum Materials Database"}, "values": {"mean_charges_e": {"La": 1.36, "Mg": 1.53, "Ga": -0.72}, "mean_basin_volumes_Å3": {"La": 24.1, "Mg": 6.6, "Ga": 22.9}}, "ground_state": {"method": "r²SCAN", "program": "our DFT code", "energy_above_hull_meV_per_atom": 17, "magnetic_order": "none"}, "run_times": {"this_property": ["Our DFT code, r²SCAN single point with Bader charges (6 atoms, 847 k-points): 11 s on 4 vCPUs (AMD EPYC)."]}}